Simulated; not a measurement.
{"formula": "HfNbMo14", "space_group": "Cmmm", "property": "optical response and colour of a metal", "method": {"name": "r²SCAN", "program": "dft", "known_error": "In our tests on 21 metals, its reflectance near 633 nm missed the measured one by 4 percentage points in the median, but by 19 to 28 in copper, TiN and AuAl₂, and in an earlier test by 38 in VN."}, "notes": ["The spectrum is that of independent particles, without local fields or spin–orbit coupling. The free electrons' damping isn't calculated, but taken as 0.1 eV. The transitions between bands are smeared by 0.1 eV, and their lifetimes, which would smooth peaks and dips, are left out.", "A reflectance is a flat surface's at normal incidence, and the colour is that of its mirror reflection in daylight. They and ε are means over polarisations. The film is free-standing and has that mean ε, and the sunlight is AM1.5G. The sphere is far smaller than the wavelength, and a value for a range is a mean over photon energy.", "The lowest plasmon is taken as the first energy at which ε₁ rises through zero with an ε₂ under 2, or under 5 if that zero is sharp. The strongest peak of energy loss can lie far higher. Over 8 eV ε₁ often grazes zero, so the plasmon can be many eV wide, and another zero could have counted. Its energy hasn't been tested against measurement."], "values": {"unscreened_plasma_energy_of_free_electrons_eV": 7.06, "least_unscreened_plasma_energy_over_polarisations_eV": 6.69, "polarisation_of_plasmon_and_onset": "none, as they are those of the mean ε", "lowest_plasmon_eV": 11.13, "interband_onset_eV": null, "reflectance_percent": {"450 nm": 59, "550 nm": 60, "633 nm": 61, "650 nm": 61}, "permittivity_at_633_nm": {"ε1": -1.5, "ε2": 30}, "interband_ε2": {"0.5 eV": 54, "0.75 eV": 34, "1 eV": 34, "1.25 eV": 37, "1.5 eV": 34, "2 eV": 29, "3 eV": 23, "5 eV": 17}, "plasmonic_quality_−ε1/ε2_at_633_nm": 0.05, "colour_CIELAB": {"L*": 82, "a*": 0, "b*": 1, "C*": 1}, "sunlight_absorbed_by_an_opaque_piece_percent": 33, "daylight_through_a_10_nm_film_percent": 14, "width_of_hyperbolic_range_eV": 0.0, "absorption_of_a_small_sphere_in_water_um2_per_um3": {"400 to 700 nm": 9.6, "700 to 1350 nm": 3.8}, "mean_interband_ε2_from_800_to_2500_nm": 36}, "structure": {"cell": {"a": 6.346, "b": 8.989, "c": 9.001}, "sites": [["Hf", "2a", 0, 0, 0], ["Nb", "2b", 0.5, 0, 0], ["Mo", "2c", 0.5, 0, 0.5], ["Mo", "2d", 0, 0, 0.5], ["Mo", "4e", 0.25, 0.25, 0], ["Mo", "4f", 0.25, 0.25, 0.5], ["Mo", "8n", 0, 0.2496, 0.2526], ["Mo", "8o", 0.2518, 0, 0.2585]], "relaxed_in": "r²SCAN", "starting_structure": "a calculated one from the Alexandria database"}, "ground_state": {"method": "r²SCAN", "program": "dft", "energy_above_hull_meV_per_atom": 17, "magnetic_order": "none"}, "notes_on_the_results": {"notes": ["The free electrons' plasma energy is 7.06 eV (7.3 along a, 7.2 along b and 6.7 along c). The mean ε₁ first rises through zero at 2.29 eV, but with an ε₂ of 29 that is too damped to count as a plasmon. The lowest zero that is sharp, or has little loss, is the plasmon at 11.13 eV.", "Up to 8 eV, the mean ε₂ of the transitions between bands has a local peak of 4.7 at 7.7 eV. It is already over 1 at 0.3 eV, the lowest energy that is looked at, so no onset is given. A clear window, in which it stays under 1 just above the plasmon, is looked for only where the plasmon lies under 5 eV.", "The absorption of a small sphere of it in water has no strong, clear peak between 0.5 and 5 eV, but rises to 25 μm² per μm³ by 5 eV. The sphere's plasmon needs ε₁ near −3.5 and a small ε₂.", "From 3.32 eV to 3.71 eV, ε₁ is negative for one polarisation and positive for another, and that is the widest of several such stretches. But to count as hyperbolic it has to be larger in size than ε₂ in both, and no such range is 0.05 eV wide. Within that stretch it comes nearest at 3.60 eV, where ε is −0.43 + 23i along a, 0.43 + 23i along b and 0.02 + 22i along c."]}, "run_times": {"this_property": ["r²SCAN single point with independent-particle optics (16 atoms, 256 k-points, 279 bands, k·p interpolation between the k-points): 1.9 min on 16 vCPUs (AMD EPYC)."]}}